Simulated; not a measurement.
{"formula": "C8H20BNaO4", "space_group": "P2_12_12", "property": "electronic permittivity and Born charges", "method": {"name": "HSE06 perturbation theory, with the ions held, on the structure from r²SCAN+rVV10", "program": "dft", "known_error": "In our tests of HSE06 on 19 crystals without moments, the electronic permittivity was typically 2% from the measured one, and at worst 35% too low, but no tested crystal was molecular or hydrogen-bonded."}, "notes": ["The indices and the reflectance, at normal incidence, hold well below the gap and above the vibrations, and the polarisability is by Clausius and Mossotti's relation. A single permittivity is a mean over directions, and the single index and the reflectance follow from the mean electronic permittivity. The principal indices are listed lowest first, and the birefringence is their spread.", "Tensors have x along a and y in the plane of a and b, and a Born tensor is that of the atom at its site's listed position, with a row for each direction of the field. An element's sites are numbered in the structure's order.", "The structure's stability wasn't tested in HSE06.", "The remaining notes are on the crystal's structure and ground state.", "The gap in r²SCAN+rVV10 is typically 20 to 30% too narrow, by our tests."], "values": {"electronic_permittivity": 2.08, "refractive_index": 1.44, "principal_refractive_indices": [1.418, 1.452, 1.455], "birefringence": 0.036, "reflectance_below_the_gap": 0.033, "electronic_polarisability_Å3_per_formula_unit": 19.7, "electronic_permittivity_tensor": [[2.12, 0, 0], [0, 2.11, 0], [0, 0, 2.01]], "born_charges_e": [{"site": "Na", "mean": 1.06, "tensor": [[0.89, -0.01, 0], [0, 0.94, 0], [0, 0, 1.35]]}, {"site": "H1", "mean": 0.0, "tensor": [[-0.06, -0.13, 0.06], [-0.13, -0.01, 0.05], [0.04, 0.03, 0.06]]}, {"site": "H2", "mean": -0.08, "tensor": [[-0.11, 0.06, 0.04], [0.15, -0.15, -0.08], [0.11, -0.05, 0.01]]}, {"site": "H3", "mean": -0.01, "tensor": [[0.07, 0.05, -0.07], [0.03, 0, 0.05], [-0.04, 0.15, -0.11]]}, {"site": "H4", "mean": -0.01, "tensor": [[-0.05, -0.15, 0.08], [-0.08, -0.04, 0.01], [0.07, 0.06, 0.07]]}, {"site": "H5", "mean": -0.1, "tensor": [[-0.19, 0.16, 0.09], [0.06, -0.1, -0.03], [0.06, -0.09, -0.02]]}, {"site": "H6", "mean": 0.0, "tensor": [[0.04, 0.13, -0.04], [0.11, -0.09, 0.1], [-0.01, 0.07, 0.05]]}, {"site": "H7", "mean": -0.01, "tensor": [[-0.02, 0.01, -0.05], [0.03, 0.1, 0.08], [-0.13, 0.03, -0.11]]}, {"site": "H8", "mean": -0.06, "tensor": [[0.01, 0.01, 0.01], [-0.02, -0.03, -0.12], [-0.09, -0.06, -0.17]]}, {"site": "H9", "mean": -0.01, "tensor": [[-0.07, 0.09, 0.03], [0.16, -0.03, -0.05], [0.07, -0.04, 0.06]]}, {"site": "H10", "mean": -0.07, "tensor": [[-0.04, 0.03, -0.14], [-0.02, 0.01, -0.01], [-0.09, 0.1, -0.17]]}, {"site": "B", "mean": 2.23, "tensor": [[2.45, -0.02, 0], [-0.01, 2.57, 0], [0, 0, 1.67]]}, {"site": "C1", "mean": 0.0, "tensor": [[0.04, -0.07, -0.09], [-0.07, -0.02, -0.13], [-0.04, -0.09, 0]]}, {"site": "C2", "mean": 0.68, "tensor": [[0.66, 0.33, 0.12], [0.32, 0.97, 0.22], [0, 0.04, 0.41]]}, {"site": "C3", "mean": 0.0, "tensor": [[-0.01, 0.06, 0.11], [0.08, 0.01, -0.1], [0.07, -0.06, -0.01]]}, {"site": "C4", "mean": 0.7, "tensor": [[0.99, 0.33, -0.23], [0.35, 0.7, -0.11], [-0.03, -0.01, 0.4]]}, {"site": "O1", "mean": -1.33, "tensor": [[-1.23, -0.6, 0.08], [-0.6, -1.76, 0.09], [0.12, 0.12, -1.0]]}, {"site": "O2", "mean": -1.33, "tensor": [[-1.69, 0.63, -0.08], [0.64, -1.32, 0.1], [-0.15, 0.12, -0.99]]}]}, "structure": {"cell": {"a": 7.314, "b": 14.923, "c": 5.731}, "sites": [["Na", "2a", 0, 0, 0.2377], ["H", "4c", 0.0425, 0.3021, 0.0833], ["H", "4c", 0.0773, 0.1865, 0.7308], ["H", "4c", 0.1181, 0.3743, 0.8584], ["H", "4c", 0.0826, 0.6292, 0.5438], ["H", "4c", 0.1166, 0.4533, 0.2463], ["H", "4c", 0.1252, 0.7376, 0.43], ["H", "4c", 0.2378, 0.1953, 0.341], ["H", "4c", 0.2301, 0.8724, 0.6429], ["H", "4c", 0.2683, 0.2927, 0.9747], ["H", "4c", 0.2537, 0.1163, 0.8349], ["B", "2a", 0, 0, 0.7371], ["C", "4c", 0.1596, 0.34, 0.0184], ["C", "4c", 0.1795, 0.1367, 0.6765], ["C", "4c", 0.1899, 0.6772, 0.4989], ["C", "4c", 0.227, 0.4069, 0.1969], ["O", "4c", 0.0923, 0.0617, 0.5759], ["O", "4c", 0.1251, 0.9549, 0.8992]], "relaxed_in": "r²SCAN+rVV10", "starting_structure": "a measured one from the Crystallography Open Database"}, "ground_state": {"method": "r²SCAN+rVV10", "program": "dft", "energy_above_hull_meV_per_atom": 108, "magnetic_order": "none"}, "notes_on_the_results": {"notes": ["The remaining notes are on the crystal's structure and ground state.", "Its volume ends 7% smaller than in the measured structure from which it began. The calculation leaves out thermal and zero-point expansion."]}, "run_times": {"this_property": ["HSE06 single point (68 atoms, 6 k-points): 33 s on 16 vCPUs (Intel Xeon).", "HSE06 DFPT permittivity and Born charges with their ground state (68 atoms, 6 k-points, further k-points of its own for the field's response): 2.0 min on 32 vCPUs (Intel Xeon).", "Together these used 73 vCPU-minutes."]}}